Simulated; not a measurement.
{"film": "amorphous In–Ga–Zn oxide (In:Ga:Zn = 1:1:2)", "defect": "one H in an oxygen vacancy", "method": "Plane-wave PAW DFT in VASP 6.6.1, with the potentials In_d, Ga_d_GW, Zn, O and H, at 450 eV, in a periodic amorphous cell of about 72 metal atoms, made self-consistent at the one k-point (¼, ¼, ¼). Each run begins with a rough one in PBEsol, which in a charged cell gives a BRMIX warning, as it starts from neutral atoms. Every run is a single point at a structure that r²SCAN relaxed in our DFT code, in a cell that a learned potential had quenched. A defect's structure is a minimum from a search about one site. It needn't be the lowest there, nor its charge the stable one. The cell has one defect for about 100 O, and a uniform background cancels any charge. Its O are matched to the perfect film's by the least movement, which also names any vacant site, and a distance from the defect is from the nearest of that site and its H. r²SCAN and LAK are meta-GGAs, and HSE06 is a screened hybrid. A shift is a core electron's binding energy, as XPS sees it, less its element's mean in the perfect cell. An initial-state shift has no hole, and is that of the depth of r²SCAN's 1s level, for the metals too. A shift with the hole comes from the cost in total energy of taking an electron from one atom's O 1s, In 3d, Ga 2p or Zn 2p shell and out of the cell, while the valence electrons relax, without spin, and the atoms and the other core electrons are held. That cost less the 1s level's depth is set against its mean over eight O, or two atoms of that metal, drawn at random from the perfect cell, and the difference is added to the initial-state shift. A defect's cell is aligned with the perfect one on the levels of the half of the atoms that lie furthest from the defect. The atoms described are any hydroxyl's O, the nearest metal to any H on metal and, where electrons are trapped, the nearby metal or pair of metals whose spheres gain most s electrons in r²SCAN. Beside an H, those must also match the metals that hold the electrons in our DFT code. If that leaves no O or no metal, the most changed one is added, which is that within 4 Å whose 1s level the defect moves most, up or down. In, Ga and Zn count as bonded to O within 2.65, 2.35 and 2.5 Å, and to H within 2.45, 2.2 and 2.25, and H to O within 1.3.", "film's_making": "The film is modelled by 8 cubic, periodic and stoichiometric cells of 162 atoms, with no surface and no hydrogen of their own. A learned potential cooled each from a melt, at 30 K/ps from 1,900 to 700 K, at no pressure. Most compositions were cooled more slowly, but those like this one then tend to crystallise. r²SCAN relaxed the cells to zero pressure, though a cube keeps a shear stress of about 1 GPa, and aged them: it put a vacancy (neutral, and +2) or a proton at each O, or a hydride beside each metal atom, relaxed, undid that and relaxed again, and kept any form that was over 0.04 eV lower with no O–O or metal–metal bond. A wider search can still find lower ones. A sputtered or ALD film isn't made so, and its structure may differ.", "known_errors": "An initial-state shift can have the wrong sign beside a defect: in our first 450 or so defects, r²SCAN's hole added 0.4 to 1.0 eV at a hydroxyl, and took 0.3 to 1.0 eV from a metal with trapped electrons, 0.2 ± 0.1 from a hydride's metal and 0.1 ± 0.2 from an O beside a vacancy. Beside a charged defect that was alone, with no free carriers, the shifts would be roughly 0.2 eV higher for each positive charge and lower for each negative one, which can be 100% of them, and that isn't added. The few drawn atoms leave the zero of the shifts with a hole unsure by about 0.04 eV, or 8% of a shift of 0.5 eV. In five defects' cells, a cutoff of 600 eV or four k-points moved r²SCAN's shifts by at most 0.01 eV, or 2% of their mean size. Between gases, such shifts were within about 5% of those of PySCF with all electrons, though each metal had only two or three gases. No larger cell was tried, and no second code has repeated a film.", "lab_check": "Against hydroxyls' measured O 1s shifts in eight crystalline hydroxides and oxyhydroxides, r²SCAN's were 14% (0.16 eV) off on average, mostly too small, which passes our bar of 25%. LAK's and HSE06's were 12% off. In amorphous InGaZnO₄, ZnGa₂O₄ and ZnAl₂O₄, seven separations of O 1s from a metal's line, less the same in that metal's own oxide, were 92% (0.23 eV) off in r²SCAN, which misses that bar, though the sources themselves scatter by 0.1 to 0.3 eV. The shifts of metal–metal bonds in GaSe and InSe had the right sign and were 33% too small, but are too few for a test. No shift at a vacancy or a hydride was checked.", "series": "XPS shifts: single H atoms in oxygen vacancies in amorphous In–Ga–Zn oxide (In:Ga:Zn = 1:1:2)", "cell": {"name": "cell 2, site 126", "atoms_with_no_defect": "In18 Ga18 Zn36 O90", "side_Å": 12.79, "film's_density_g/cm³": 5.67}, "charge": "+1", "hydrogen_is": "H on metal", "metals_about_the_vacant_site_in_the_perfect_film": "In3Zn", "atoms_within_4_Å_of_the_defect_or_described_below,_by_their_numbers_in_this_cell,_xyz_in_Å": "the vacant site: -0.51 -0.08 0.27; H 161: 0.00 0.00 0.00; Zn 58: 0.82 -0.73 1.44; In 3: 0.40 -1.01 -1.46; O 137: -0.76 -0.28 2.32; In 2: -2.60 -0.63 1.19; O 94: -2.48 1.60 0.22; In 17: -1.22 1.91 -1.34; O 96: -1.12 0.11 -2.46; O 77: 2.57 -0.43 0.88; O 131: -0.24 -2.82 -0.44; O 122: 1.87 0.30 -2.18; O 144: 0.75 2.67 -1.03; O 119: -2.88 -1.63 -0.69; O 102: 0.83 -2.69 2.11; In 0: 2.92 1.59 -0.98; Zn 64: -2.58 -1.03 -2.57; O 80: -2.65 -2.44 2.46; O 121: 1.32 -2.22 -2.89; Zn 41: -2.10 3.21 1.56; O 132: -3.36 0.42 2.88; In 15: -1.56 1.05 3.89; In 1: -0.73 -2.30 3.56", "about_this_form": ["The film doesn't go back once this defect is undone, so its changes include a lasting rearrangement."], "atoms": [{"line": "O 1s of atom 94", "is": "the most changed O within 4 Å", "neighbours_(and_how_many_O_each_metal_has)": "In at 2.03 Å (4 O), Zn at 2.13 Å (4 O), Zn at 2.13 Å (4 O), In at 2.44 Å (6 O)", "from_the_defect_Å": 2.6, "in_the_perfect_film": "Zn at 2.00 Å (4 O), In at 2.03 Å (5 O), Zn at 2.11 Å (4 O), In at 2.40 Å (6 O)", "moved_from_there_Å": 0.17, "initial-state_shift_in_r²SCAN_eV": 0.69, "of_which_the_change_from_the_perfect_film_eV": 0.45, "shift_with_the_hole_eV": {"r²SCAN": 0.27, "LAK": 0.27, "HSE06": 0.3}}, {"line": "Zn 2p of atom 58", "is": "the nearest metal to an H on metal", "neighbours": "O at 1.87, 1.87 and 2.07 Å; H at 1.81 Å; nearest metal In at 2.93 Å", "from_the_defect_Å": 1.81, "in_the_perfect_film": "O at 1.88, 1.89, 1.97 and 2.14 Å; nearest metal In at 3.04 Å", "moved_from_there_Å": 0.18, "initial-state_shift_in_r²SCAN_eV": 0.89, "of_which_the_change_from_the_perfect_film_eV": 0.81, "shift_with_the_hole_eV": {"r²SCAN": 0.55, "LAK": 0.52, "HSE06": 0.58}}], "other_atoms_within_4_Å": {"columns": "the atom (and its neighbours), its distance from the defect in Å, its initial-state shift in r²SCAN, and the change in that from the perfect film, in eV", "rows": ["In 3 (4 O and 1 H, was 5 O) 1.82 0.46 0.25", "O 137 (In3Zn) 2.07 0.01 0.21", "In 2 (6 O) 2.35 0.32 0.08", "In 17 (4 O, was 5 O) 2.63 0.96 0.56", "O 96 (In2Zn2) 2.70 0.77 0.37", "O 77 (GaZn2, was InGaZn2) 2.75 0.34 0.08", "O 131 (In2Ga) 2.84 0.17 -0.12", "O 122 (In3) 2.89 -0.20 0.07", "O 144 (In3Ga) 2.96 0.75 0.04", "O 119 (In3Zn) 2.99 0.56 0.23", "O 102 (InGaZn2) 3.46 0.47 -0.15", "In 0 (5 O, was 6 O) 3.47 0.15 0.18", "Zn 64 (4 O) 3.64 0.88 0.09", "O 80 (In2Zn2) 3.87 -0.28 -0.25", "O 121 (In2GaZn) 3.87 0.24 0.05", "Zn 41 (4 O) 3.88 0.16 0.11", "O 132 (In2Zn2) 3.90 -0.22 -0.21", "In 15 (6 O) 3.93 -0.07 0.21", "In 1 (6 O) 3.97 -0.22 -0.05"]}, "initial-state_shifts_in_r²SCAN_of_the_cell's_89_O": {"mean_change_from_the_perfect_film_of_the_12_within_4_Å_eV": 0.06, "greatest_eV": {"here": 0.83, "at_the_same_sites_in_the_perfect_film": 0.83}, "number_over_+0.8_eV": {"here": 3, "at_the_same_sites_in_the_perfect_film": 2}}, "rough_addition_to_the_shifts_beside_the_defect_if_it_were_alone,_with_no_background_or_free_carriers,_as_a_point_charge_in_the_film's_calculated_static_permittivity_eV": 0.23, "mean_seconds_for_one_hole_on_16_vCPUs,_with_the_last_two_starting_from_r²SCAN's_orbitals": {"the start in PBEsol": 293, "r²SCAN": 464, "LAK": 532, "HSE06": 2974}, "run_times": ["r²SCAN ground state, with core levels and field gradients, in VASP, 2 runs (162 atoms): 592 to 608 s each on 16 vCPUs (AMD EPYC).", "single points with a core hole in r²SCAN, then LAK, then HSE06, in VASP, 2 runs (162 atoms): 4,199 to 4,331 s each on 16 vCPUs (AMD EPYC).", "LAK ground state, with core levels and field gradients, in VASP (162 atoms): 601 s on 16 vCPUs (AMD EPYC).", "HSE06 ground state, with core levels and field gradients, in VASP (162 atoms): 2,693 s on 16 vCPUs (Intel Xeon)."]}